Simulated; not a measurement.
{"formula": "ScMgRh4", "space_group": "F-43m", "property": "plasma frequency and Fermi velocity", "method": {"name": "r²SCAN", "program": "The DFT code and BoltzTraP2 26.3.1", "known_error": "In our tests on 28 metals, its plasma frequencies missed the measured ones by 13% in the median and were mostly too high, most of all in the magnets Fe and FeSn, at 1.7 and 2.6 times the measured."}, "notes": ["BoltzTraP2 interpolated the bands from 84 irreducible k-points. The sums over the Fermi surface are at 300 K, without spin–orbit coupling. The plasma frequency is Drude's, unscreened. All electrons are taken to have one mean free path λ, which isn't calculated. Correlations that make electrons heavier are left out."], "values": {"plasma_frequency_eV": 4.68, "rms_fermi_velocity_1e5_m_per_s": 4.74, "resistivity_times_mean_free_path_1e-16_ohm_m2": 11.2}, "structure": {"cell": {"a": 7.265}, "sites": [["Sc", "4a", 0, 0, 0], ["Mg", "4c", 0.25, 0.25, 0.25], ["Rh", "16e", 0.6248, 0.6248, 0.6248]], "relaxed_in": "r²SCAN", "starting_structure": "a calculated one from the Alexandria database"}, "ground_state": {"method": "r²SCAN", "program": "dft", "energy_above_hull_meV_per_atom": 68, "magnetic_order": "none"}, "notes_on_the_results": {"notes": ["On their own k-mesh, these sums have 0.60 states per eV and atom at the Fermi level."]}, "run_times": {"this_property": ["r²SCAN single point with band energies, 3 runs (6 atoms, 8×8×8 k-mesh): from 6 s (bands at 35 k-points) to 30 s (bands at 320 k-points) on 4 vCPUs (AMD EPYC), summing to 44 s.", "BoltzTraP2, band interpolation and Boltzmann transport, 2 runs (6 atoms, 5 bands): 6 s (35 irreducible k-points) and 7 s (84 irreducible k-points) on 4 vCPUs (AMD EPYC).", "Together these used 3.8 vCPU-minutes."]}}